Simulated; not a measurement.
{"formula": "BaV8O21", "space_group": "P-1", "property": "point defect", "of": {"defect": "K on Ba's site"}, "method": {"name": "DD-RSH-CAM supercell at one k-point, with the atoms held where r²SCAN left them after a search in PBEsol, and corrected for its size", "program": "VASP 6.6.1, with our DFT code for the band gap and the permittivities, and pydefect 0.10.1 for the correction", "known_error": "Four deep acceptors' levels were 0.4 to 1.2 eV deeper than measured."}, "notes": ["Charges from +1 to −1 were calculated, in a supercell of 120 atoms whose images lie 9.2 Å apart. There, at one mean-value k-point, away from Γ, VASP relaxed eleven defect structures with PBEsol, and then, with r²SCAN, the best at each charge that the defect held. A relaxation stops, often at its first step in the second functional, once it is predicted to gain under 4 meV more in the first or 8 meV in the second, and that gain is counted. One that runs out of steps may have up to 50 meV left. The size correction (after Kumagai and Oba) uses a static permittivity of 13 to 31 by axis.", "VASP then ran DD-RSH-CAM on three of the defect's structures and on the perfect cell, with the atoms held. Those are the states that were stable in r²SCAN or might become so, and the hybrid hasn't tested any other charge. The valence-band top is the perfect cell's highest level, moved by r²SCAN's step from its k-point to the true top, and the gap of 3.7 eV is DD-RSH-CAM's by our DFT code. DD-RSH-CAM's share of exact exchange falls from 100% at short range to 21% at long range, which is the inverse of the crystal's electronic permittivity, and is half way between at 0.4 Å. Where a band edge is made of d levels whose shell isn't full, DD-RSH-CAM's gap can be far too wide: by 1 to 3 eV in the monoxides from MnO to NiO (Liu et al., 2020, J. Phys.: Condens. Matter 32, 015502). In our tests it is 0.7 eV too wide in TiO₂, whose shell is empty, and in LiCoO₂, whose cobalt has no moment, it is 6.5 eV where HSE06 gives 4.2.", "But for a few atoms, the crystal's cell is nearly 2 copies of a smaller one. The smaller cell's bands and phonon branches are folded into this one's zone, so a gap may be direct, or a state or mode lie at Γ, only by that folding.", "This K has no valence electron left to give once the defect's charge is −1, so at +1 the further holes are on the host's atoms. Only the nearest neighbours are listed, so longer bonds may be left out.", "The remaining notes are on the crystal's structure and ground state.", "The gap in r²SCAN is typically 20 to 30% too narrow, by our tests."], "caution": "Some of these results are doubtful; see the notes after them.", "structure": {"cell": {"a": 7.108, "b": 7.745, "c": 14.863, "alpha": 89.04, "beta": 89.86, "gamma": 76.87}, "sites": [["Ba", "2i", 0.2364, 0.053, 0.689], ["V", "2i", 0.0445, 0.8197, 0.9249], ["V", "2i", 0.083, 0.6637, 0.5214], ["V", "2i", 0.0712, 0.6195, 0.7293], ["V", "2i", 0.1568, 0.3772, 0.9275], ["V", "2i", 0.3426, 0.625, 0.0725], ["V", "2i", 0.4306, 0.3813, 0.269], ["V", "2i", 0.4117, 0.3397, 0.4762], ["V", "2i", 0.4553, 0.1803, 0.0753], ["O", "1a", 0, 0, 0], ["O", "1d", 0.5, 0, 0], ["O", "2i", 0.0249, 0.9098, 0.8264], ["O", "2i", 0.0319, 0.8154, 0.4455], ["O", "2i", 0.0639, 0.7698, 0.6242], ["O", "2i", 0.0959, 0.6111, 0.0335], ["O", "2i", 0.1071, 0.5716, 0.8587], ["O", "2i", 0.1423, 0.4236, 0.4667], ["O", "2i", 0.1325, 0.4251, 0.6878], ["O", "2i", 0.1727, 0.3335, 0.2611], ["O", "2i", 0.1913, 0.2344, 0.0492], ["O", "2i", 0.1931, 0.2236, 0.8555], ["O", "2i", 0.303, 0.7777, 0.1427], ["O", "2i", 0.3086, 0.765, 0.9514], ["O", "2i", 0.321, 0.6861, 0.7428], ["O", "2i", 0.3526, 0.5862, 0.523], ["O", "2i", 0.3907, 0.5706, 0.3123], ["O", "2i", 0.3927, 0.4274, 0.1408], ["O", "2i", 0.4026, 0.3872, 0.9652], ["O", "2i", 0.4324, 0.191, 0.5536], ["O", "2i", 0.4489, 0.2289, 0.3752], ["O", "2i", 0.4837, 0.0892, 0.1734]], "relaxed_in": "r²SCAN", "starting_structure": "a calculated one from the Materials Project"}, "values": {"host_band_gap_eV": 3.68, "stable_charges": null, "transition_levels": [{"charges": "+1/0", "above_valence_band_eV": null, "below_conduction_band_eV": null}, {"charges": "0/-1", "above_valence_band_eV": null, "below_conduction_band_eV": null}]}, "ground_state": {"method": "r²SCAN", "program": "our DFT code", "energy_above_hull_meV_per_atom": 9, "magnetic_order": "none"}, "notes_on_the_results": {"notes": ["The study in r²SCAN has these doubts. A hole traps itself beside it by 0.66 eV, and in the perfect crystal by 0.56 eV, so the defect hardly binds it, and the energy and levels at a charge of 0 aren't counted. The hybrid ran only on its structures, so a level beside a charge of 0 isn't settled here either.", "As the Fermi level rises through the gap, the defect's charge seems to go from +1 to 0, then −1. (+1/0) isn't settled, and came out 0.73 eV above the valence-band top and 2.96 eV below the conduction-band bottom. (0/−1) isn't settled, and came out 2.05 eV above the valence-band top and 1.63 eV below the conduction-band bottom.", "Counting from the valence-band top, the study from r²SCAN's energies, in HSE06's gap of 2.4 eV, has (+1/0) at 0.50 eV; (0/−1) at 0.66 eV. That puts (+1/0) 1.92 eV and (0/−1) 1.75 eV below HSE06's conduction-band bottom. That study's energy at a charge of 0 isn't plain r²SCAN's, whose self-interaction tends to spread a carrier. The trapped hole's energy is taken from its orbital, as calculated in the same structure without that carrier. Not all of that study's levels are settled.", "At a charge of −1, it has 9 O at 2.79 to 2.99 Å, where Ba had 9 O at 2.78 to 2.92 Å. At a charge of 0, with one unpaired electron and 57% of the atoms' spin on one O, it has 9 O at 2.81 to 2.95 Å, where Ba had 9 O at 2.78 to 2.92 Å. At a charge of +1, it has 9 O at 2.80 to 3.06 Å, where Ba had 9 O at 2.78 to 2.92 Å, and one O atom has moved 1.1 Å off its site, and two O have formed a bond of 1.46 Å.", "At a charge of 0, DD-RSH-CAM leaves a force of 2.7 eV/Å, net of any in the perfect cell, on an atom, so that state might gain up to some tenths of an eV by relaxing. With self-interaction taken out, the study in r²SCAN traps a hole 0.66 eV from the valence-band top, at a charge of 0. Methods can differ by half an eV or more on such a carrier, even on one structure."]}, "run_times": {"this_property": ["Our DFT code, r²SCAN DFPT permittivity and Born charges with their ground state (60 atoms, 32 k-points, further k-points of its own for the field's response): 10 min on 16 vCPUs (Intel Xeon).", "Our DFT code, RPA@r²SCAN dielectric matrix at one q-point with its ground state (60 atoms, 2 k-points, 3,324 empty bands, 100 eV screening cutoff): 11 min on 16 vCPUs (Intel Xeon).", "Our DFT code, DD-RSH-CAM single point (60 atoms, 12 k-points): 11 min on 32 vCPUs (Intel Xeon).", "Our DFT code, r²SCAN single point (60 atoms, 18 k-points): 47 s on 4 vCPUs (Intel Xeon 6975P-C).", "Our DFT code, HSE06 single point (60 atoms, 12 k-points): 5.7 min on 32 vCPUs (Intel Xeon).", "Our DFT code, r²SCAN single point with band energies (60 atoms, 24 k-points, bands at 4 k-points): 18 s on 16 vCPUs (AMD EPYC).", "Our DFT code, r²SCAN DFPT Γ-point phonons, permittivity and Born charges with their ground state (60 atoms, 32 k-points, further k-points of its own for the field's response): 32 min on 16 vCPUs (AMD EPYC).", "pydefect, finite-size charge corrections, 22 runs: 2 to 4 s each on 4 vCPUs, summing to 57 s.", "Its runs, timed or not, include those on the perfect crystal, and the semilocal search for the defect's structures."]}}